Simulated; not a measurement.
{"material": "amorphous Si₆₀B₂₆Al₁₄ oxide", "nominal_atomic_percent": {"Al": 5.0, "B": 9.29, "O": 64.29, "Si": 21.43}, "how_its_cells_were_made": "The learned potential PET-MAD-S 1.6 cooled 6 melts of about 98 atoms (starting temperature 4100 to 4500 K) at 110 to 120 K/ps, with its pressure corrected to DFT's, to 45% of their starting temperature, and then to 300 K in a few ps. VASP, in r²SCAN+rVV10 without spin, then relaxed each glass's atoms and volume at 0 K. Springs kept the hot anions from pairing. So fast a quench leaves more disorder than a real glass has, and the composition may really crystallise or unmix.", "cells": 6, "density": {"method": "The volume that VASP's r²SCAN+rVV10 gave after the learned potential's quench.", "known_error": "It was 4% from the measured density (root mean square) in 45 oxide glasses and dense films.", "g_per_cm3": 2.17}, "thermal_conductivity": {"method": "Calculated by the harmonic theory of Allen and Feldman, in r²SCAN+rVV10 without spin, by our plane-wave PAW DFT code. That relaxed each cell's atoms again at its volume, to 0.003 eV/Å, and found its force constants by perturbation theory, at 500 eV and Γ. They were interpolated to 4×4×4 wavevectors, with the long-ranged forces of the Born charges. A mode's diffusivity sums its couplings to the others by the heat flux, and we gave that sum's delta function a Gaussian's standard deviation of 1.6 to 1.7 meV, which is four spacings of the lower half of the modes. The modes have Bose–Einstein statistics, and the structure is frozen at every temperature. Anharmonicity, the long free paths of sound waves, any electrons' heat and a film's interfaces are left out.", "known_error": "It usually reads low, and it failed its check on films. For about 55 bulk oxide glasses at room temperature, it gave a median 0.8 of the measured value, and 0.65 to 1.1 for eight in ten. About a quarter of those were measured as diffusivities, which we multiplied by our own heat capacities. For 19 oxide and nitride films the median was 0.8 too, but that range was 0.5 to 1.6, and it predicted the changes between one laboratory's films no better than assuming none. In–Zn and In–Ga–Zn oxides read 0.45 to 0.75, and no oxide of Hf or Zr could be checked. Other temperatures are nearly unchecked, and the cold values can be much lower still, as Si₃N₄'s was at 100 K.", "numerical_tests": "In tests on three to fourteen oxide cells each, other k-points, a higher cutoff or HSE06 moved the value at 300 K by under 2%. Twice the atoms moved Al₂O₃'s by 2%, and SiO₂'s by −1 ± 8%. VASP's force constants, with our own sum, agreed within 3% in two cells.", "at_300_k_w_per_m_k": 0.798, "its_standard_error_over_the_cells": 0.01, "by_cell_at_300_k_w_per_m_k": {"1": 0.736, "2": 0.804, "3": 0.84, "4": 0.819, "5": 0.801, "6": 0.788}, "thermal_diffusivity_at_300_k_mm2_per_s": 0.477, "by_temperature_w_per_m_k": {"100 K": 0.397, "150 K": 0.549, "200 K": 0.658, "250 K": 0.737, "300 K": 0.798, "400 K": 0.882, "500 K": 0.936, "600 K": 0.971}}, "minimum_thermal_conductivity": {"method": "Cahill and Pohl's formula, for comparison, with the speeds of sound from Voigt's averages of VASP's r²SCAN+rVV10 elastic constants. For those a learned potential proposed how the ions follow a strain.", "known_error": "For about 75 oxides and nitrides, the value at 300 K was a median 1.0 times the measured one, and 0.7 to 1.6 for eight in ten. Such cells' Young's moduli average about a fifth under the measured ones, so the speeds are probably a tenth low.", "longitudinal_and_transverse_speeds_km_per_s": [5.35, 3.21], "at_300_k_w_per_m_k": 0.98, "at_high_temperature_w_per_m_k": 1.1}, "thermodynamics": {"method": "Our harmonic sums over the same r²SCAN+rVV10 modes of our DFT code, at constant volume.", "known_error": "They weren't checked against measurements. They leave out anharmonicity, expansion, the glass transition and the configurational entropy.", "heat_capacity_j_per_g_k": {"100 K": 0.281, "150 K": 0.434, "200 K": 0.565, "250 K": 0.676, "300 K": 0.771, "400 K": 0.92, "500 K": 1.02, "600 K": 1.1}, "vibrational_entropy_at_300_k_j_per_k_and_mole_of_atoms": 14.1, "zero_point_energy_mev_per_atom": 109.0}, "vibrations": {"method": "Our sums over the same harmonic r²SCAN+rVV10 modes and Allen–Feldman diffusivities of our DFT code, with the cells pooled. A participation ratio is 1 where all atoms share a mode's energy equally.", "known_error": "They weren't checked against measurements. In four cells of various glasses, VASP's wavenumbers agreed within about 5 cm⁻¹ (root mean square). So small a cell describes the lowest band poorly, and overstates a localised mode's participation ratio.", "columns": ["per cent of the modes", "their mean diffusivity in mm²/s", "per cent of the conductivity at 300 K", "their mean participation ratio at Γ", "per cent of the infrared intensity at Γ, by the Born charges of every cell"], "by_wavenumber_per_cm": {"0 to 100": [6.9, 0.807, 19.9, 0.45, 0.1], "100 to 200": [11.1, 0.666, 25.6, 0.46, 0.3], "200 to 300": [11.0, 0.548, 19.5, 0.44, 1.1], "300 to 400": [12.0, 0.429, 14.9, 0.45, 3.6], "400 to 500": [10.0, 0.32, 8.1, 0.42, 7.1], "500 to 600": [6.0, 0.283, 3.6, 0.37, 3.6], "600 to 700": [7.1, 0.284, 3.4, 0.27, 4.4], "700 to 800": [6.6, 0.277, 2.5, 0.3, 4.7], "800 to 900": [5.5, 0.129, 0.8, 0.2, 6.0], "900 to 1000": [3.7, 0.066, 0.2, 0.12, 6.7], "1000 to 1100": [6.7, 0.153, 0.6, 0.16, 25.0], "1100 to 1200": [5.8, 0.226, 0.6, 0.17, 13.1], "1200 to 1300": [2.7, 0.145, 0.1, 0.1, 6.5], "1300 to 1400": [2.2, 0.142, 0.1, 0.07, 7.4], "1400 to 1500": [2.0, 0.179, 0.1, 0.06, 7.6], "1500 to 1600": [0.6, 0.152, 0.0, 0.04, 2.7], "1600 to 1700": [0.1, 0.056, 0.0, 0.02, 0.2]}}, "dielectric_response": {"method": "Perturbation theory in r²SCAN+rVV10 by our DFT code, on a shifted 2×2×2 mesh, with the ions' part from the harmonic modes at Γ. One soft mode can dominate that part in a cell, so these are medians over every cell.", "known_error": "These weren't themselves checked against measurements. In 356 oxide cells both constants were a median 2% above those of a method in VASP, whose static constant erred by about 25% against measured oxides. That one was 1.6 to 1.8 times too high for five of nine films with much La or Zr, and only 0.4 to 0.6 of the four highest measured constants, those of Nb₂O₅, SrTa₂O₆, LaLuO₃ and a bismuth borate.", "electronic_dielectric_constant": 2.16, "static_dielectric_constant": 4.06, "mean_born_charges_e": {"Al": 2.66, "B": 2.22, "O": -1.59, "Si": 3.2}}, "run_times": ["r²SCAN+rVV10 relaxation, perturbation theory with a field and Allen–Feldman sums in our DFT code, 6 runs (98 atoms): 338 to 459 s each on 16 vCPUs (AMD EPYC)."]}